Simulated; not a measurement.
{"formula": "ScBr4", "space_group": "C2/m", "property": "Bader charges", "method": {"name": "r²SCAN+rVV10, with Bader's analysis of the density", "program": "our DFT code", "known_error": "In our tests on over 100 crystals, our DFT code's and VASP's mean charges of an element differed by 0.01 e in the median, and by about 0.3 e at most, in perchlorates, where our DFT code's match a calculation with all the electrons."}, "notes": ["Sites are numbered by element in the order of the structure's list, and are given only where an element's atoms differ by 0.05 e or more.", "A Bader charge is not an oxidation state: in a salt it's usually smaller, and in an alloy it also counts how the atoms share the space.", "Our own script averages the atoms' charges, and gives any maximum of the density on a bond between two like atoms of a non-metal or metalloid to those atoms.", "The remaining notes are on the crystal's structure and ground state.", "The gap of a halide in r²SCAN+rVV10 is typically 25 to 35% too narrow, by our tests."], "values": {"mean_charges_e": {"Sc": 1.92, "Br": -0.48}, "charges_of_unlike_sites_e": {"Br1": -0.64, "Br2": 0.0, "Br3": -0.64}, "mean_basin_volumes_Å3": {"Sc": 10.2, "Br": 37.1}}, "structure": {"cell": {"a": 6.688, "b": 11.533, "c": 9.424, "beta": 100.59}, "sites": [["Sc", "4g", 0, 0.1681, 0], ["Br", "4i", 0.1045, 0, 0.8364], ["Br", "4i", 0.338, 0, 0.5238], ["Br", "8j", 0.1353, 0.3231, 0.8344]], "relaxed_in": "r²SCAN+rVV10", "starting_structure": "a calculated one from the Open Quantum Materials Database"}, "ground_state": {"method": "r²SCAN+rVV10", "program": "our DFT code", "energy_above_hull_meV_per_atom": 54, "magnetic_order": "none"}, "notes_on_the_results": {"notes": ["The basins leave out 11% of the cell, where the density is under 0.001 electrons per bohr³."]}, "run_times": {"this_property": ["Our DFT code, r²SCAN+rVV10 single point with Bader charges (10 atoms, 135 k-points): 10 s on 16 vCPUs (Intel Xeon)."]}}